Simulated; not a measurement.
{"formula": "BaVF5", "space_group": "P2_12_12_1", "property": "electric field gradients and quadrupole couplings", "method": {"name": "r²SCAN+U (U = 1 eV on V)", "program": "dft", "known_error": "In our tests on 74 crystals, none a known magnet or with a U, 83 quadrupole couplings lay typically 10% from the measured ones, but small ones can be far off, and in four salts with nearly degenerate d orbitals Fe's Mössbauer splittings were mostly 1.6 to 3 times too large."}, "notes": ["The gradients are for atoms at rest. Vzz is the tensor's principal value of largest size. A coupling is the size of eQVzz/h, for the isotope's tabulated quadrupole moment Q (Stone, IAEA, INDC(NDS)-0833, 2021). A site's number counts its element's sites in the structure's order.", "The gradients are those of the magnetic state, whose order, uneven filling of the orbitals or slight distortion can give a site a gradient or an asymmetry that the structure's symmetry forbids. Where it makes a site's atoms differ, the largest is given. An NQR line leaves out the hyperfine field of that order, which would split it.", "The remaining notes are on the crystal's structure and ground state.", "In our tests on five chlorides and bromides, the gap in r²SCAN with a U was up to 1.5 eV too narrow. We have tested no fluoride, whose gap may be several eV too narrow.", "r²SCAN+U can choose the wrong magnetic order, or give one to a crystal that really has none."], "caution": "The crystal's structure or ground state is in some doubt; see the notes after the results.", "structure": {"cell": {"a": 5.07, "b": 5.622, "c": 14.093}, "sites": [["Ba", "4a", 0.2168, 0.1575, 0.1583], ["V", "4a", 0.198, 0.1459, 0.4141], ["F", "4a", -0.0076, 0.8701, 0.0046], ["F", "4a", 0.048, 0.8916, 0.4839], ["F", "4a", 0.0995, 0.6499, 0.1754], ["F", "4a", 0.1464, 0.0742, 0.8289], ["F", "4a", 0.1737, 0.5935, 0.8414]], "relaxed_in": "r²SCAN+U (U = 1 eV on V)", "starting_structure": "a guess, made by putting other elements into another crystal's structure, and relaxing or resizing it with learned potentials"}, "values": {"sites": {"Ba": {"Vzz_1e21_V_per_m2": 2.71, "asymmetry": 0.72, "isotope": "137Ba", "quadrupole_coupling_size_MHz": 15.5, "highest_NQR_line_MHz": 8.38}, "V": {"Vzz_1e21_V_per_m2": -8.53, "asymmetry": 0.38, "Vzz_axis": "towards a neighbouring F", "isotope": "51V", "quadrupole_coupling_size_MHz": 10.7, "highest_NQR_line_MHz": 2.26}, "F1": {"Vzz_1e21_V_per_m2": 7.76, "asymmetry": 0.38}, "F2": {"Vzz_1e21_V_per_m2": 4.95, "asymmetry": 0.44}, "F3": {"Vzz_1e21_V_per_m2": 4.74, "asymmetry": 0.35}, "F4": {"Vzz_1e21_V_per_m2": 5.42, "asymmetry": 0.34}, "F5": {"Vzz_1e21_V_per_m2": 4.78, "asymmetry": 0.61}}}, "ground_state": {"method": "r²SCAN+U", "program": "dft", "energy_above_hull_meV_per_atom": 0, "magnetic_order": "antiferromagnetic"}, "notes_on_the_results": {"notes": ["By Löwdin's projections, V's d orbitals hold 3.11 electrons, and dxy + dx²−y² − (dxz + dyz)/2 − dz² is −0.72, with z along the axis of Vzz. These counts move charge from anions to cations, so they compare only between sites with like neighbours, and to about 0.03 electron. A positive imbalance makes Vzz more positive, but uneven p orbitals, which aren't counted, often outweigh it.", "The remaining notes are on the crystal's structure and ground state.", "The electrons with a U may settle in several states, and this is the lowest that a search found in this cell."]}, "run_times": {"this_property": ["r²SCAN+U single point with electric field gradients (28 atoms, 100 k-points, spin-polarised): 1.7 min on 16 vCPUs (AMD EPYC).", "r²SCAN+U single point (28 atoms, 100 k-points, spin-polarised): 1.8 min on 16 vCPUs (AMD EPYC).", "Together these used 55 vCPU-minutes."]}}